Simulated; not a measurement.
{"formula": "CsTmCoS3", "space_group": "Cmcm", "property": "refractive index and optical absorption", "method": {"name": "r²SCAN+rVV10 by independent particles, moved to HSE06's gap, without excitons, local fields, phonons or spin–orbit coupling", "program": "our DFT code", "known_error": "We have no test on magnets or with 4f electrons held in the core, and in our tests on 54 other crystals with direct gaps over 1.2 eV, it missed the refractive index measured below the gap by 3% on average."}, "notes": ["HSE06 can open a false gap in a magnetic chalcogenide, pnictide or intermetallic compound of V, Cr, Fe, Co or Ni that is really a metal, or make a real gap far too wide: in one of our tests three times the measured one.", "The onsets share the error of HSE06's gap. In our tests on 44 magnetic insulators of 3d metals, HSE06 missed the measured gap, mostly an edge of absorption, by 0.7 eV on average, and was usually too wide.", "The remaining notes are on the crystal's structure and ground state.", "Tm is calculated as trivalent, with its 4f electrons held in the core, so their moment and levels are left out. Its PAW file is pslibrary's, regenerated with an added f projector that was set by agreement with VASP.", "Tm's empty 4f level may really lie below the conduction band, and narrow the gap.", "Without a U, the gap in r²SCAN+rVV10 of a compound with moments on an open d shell can be several times too narrow.", "r²SCAN+rVV10 can choose the wrong magnetic order, or give one to a crystal that really has none."], "caution": "Some of these results are doubtful; see the notes after them.", "structure": {"cell": {"a": 3.904, "b": 15.266, "c": 10.306}, "sites": [["Cs", "4c", 0, 0.2615, 0.25], ["Tm", "4a", 0, 0, 0], ["Co", "4c", 0, 0.5359, 0.25], ["S", "4c", 0, 0.951, 0.25], ["S", "8f", 0, 0.3862, 0.562]], "relaxed_in": "r²SCAN+rVV10", "starting_structure": "a calculated one from the Materials Project"}, "values": {"refractive_index_at_long_wavelengths": 2.2, "electronic_permittivity": 4.86, "refractive_index_at_589_nm": 2.35, "refractive_index_at_589_nm_by_polarisation": {"along a": 2.42, "along b": 2.13, "along c": 2.5}, "birefringence_at_long_wavelengths": 0.234, "birefringence_at_589_nm": 0.364, "abbe_number": null, "onset_of_direct_absorption_at_1_per_μm_eV": 2.54, "onset_above_band_gap_eV": 0.05, "onset_of_direct_absorption_at_10_per_μm_eV": 2.79, "direct_absorption_at_589_nm_per_μm": 0, "efficiency_of_an_ideal_solar_cell_0.5_μm_thick_by_direct_absorption_percent": 11.2}, "ground_state": {"method": "r²SCAN+rVV10", "program": "our DFT code", "energy_above_hull_meV_per_atom": 0, "magnetic_order_without_4f_moments": "antiferromagnetic"}, "notes_on_the_results": {"notes": ["Every transition is moved up by 1.53 eV, which makes the least direct gap 2.54 eV, as in HSE06. The band gap in HSE06 is 2.49 eV, and without phonons nothing is absorbed between the two.", "The transition across r²SCAN+rVV10's least direct gap is weak: its Kane energy 2|p|²/m is 0.16 eV, as a mean over polarisations (0.47 along a, 0.00 along b and 0.00 along c). No transition at that point up to 3.0 eV higher has a mean Kane energy of 1 eV.", "Some polarisation reaches 1 per μm at 2.54 eV, and at 3.28 eV all of them do, a spread of 0.74 eV. By axis, it is first reached at 2.54 eV along a, 3.28 eV along b and 2.67 eV along c.", "Up to 10 eV, the mean ε₂, smoothed, has 5 peaks, of which the lowest in energy and the most prominent are 1.9 at 2.9 eV, 3.1 at 3.8 eV, 3.9 at 5.7 eV and 5.6 at 8.1 eV.", "The mean index rises by 0.3080 from 656 to 486 nm, for an Abbe number of 4.4, which doesn't count, since the crystal absorbs at or near those wavelengths.", "Sunlight (AM1.5G) offers 6.3 mA/cm² above the band gap of 2.49 eV, of which a film 500 nm thick on a mirror, with no reflection at its front, absorbs 5.6. With only the radiative loss of a perfect absorber with that gap, a film's efficiency would be 11.2%. That is as uncertain as the absorption near the edge.", "The shift exceeds the gap that it corrects, so the strength of the absorption near the edge is uncertain. Where that absorption is strong, the index is uncertain too, even at long wavelengths. In a magnet one shift for all transitions is crude, and those within an ion's own shell, which colour many such crystals, are missing. The 4f electrons of Tm are held in the core, so every transition from or to them is missing, and the real crystal can absorb light below these onsets."]}, "run_times": {"this_property": ["Our DFT code, HSE06 single point with band energies (24 atoms, 12 k-points, bands at 8 k-points, spin-polarised): 9.8 min on 32 vCPUs (AMD EPYC).", "Our DFT code, r²SCAN+rVV10 single point with independent-particle optics, 2 runs (24 atoms, 60 k-points, spin-polarised): 69 s (1 k-point for the optics, 76 empty bands) and 59 min (151 empty bands) on 16 vCPUs (AMD EPYC).", "Together these used 21 vCPU-hours."]}}